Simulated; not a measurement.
{"material": "amorphous Y₀.₆P₀.₄O₁.₉ on GaN", "family": "amorphous insulators on GaN and silicon carbide", "design": {"channel": "GaN", "host": "Y", "guest": "P", "share": 0.4, "nitrogen": 0}, "what": "one periodic stack of amorphous Y₀.₆P₀.₄O₁.₉ and GaN(0001), with two interfaces", "formula": "Ga120Y23H18N120O81P15", "method": "Quenched from the melt with the learned potential PET-MAD, and partly relaxed in r²SCAN with the channel's inner planes held. The barriers use this stack's line-up, HSE06 edges for the channel, and dielectric-dependent PBE0 edges for the vibrating glass. The channel is two mirrored halves, whose backs are capped with hydrogen and face each other across a gap.", "check_against_measurements": {"summary": "Barriers for holes were compared with 18 photoemission values from three groups, mostly of simple oxides on GaN. A change of insulator within one group's values was 0.63 eV off, against 1.03 eV for predicting no change, but among the metal oxides alone it was hardly better than predicting no change. Barriers for electrons failed the same check (1.6 eV off, no better than no change), and oxynitrides, the interface's own dipole and the other properties are unchecked.", "properties": {"barrier for holes": {"bar": "missed, with an error in a change of 0.63 eV, where 0.5 was allowed and predicting no change gives 1.03", "least_change_taken_as_resolved": "0.65 eV"}}, "failed": {"barrier for electrons": "an error in a change of 1.63 eV, against a bar of 0.50 and 1.60 for predicting no change"}}, "known_limit": "Against 12 measured cases on GaN and SiC, ten of this method's conduction edges were within about 0.8 eV, as often high as low. MgO's was about 3 eV too low, and that of an oxide of Al and Ti 1.5 eV too high. So a change in the barrier for electrons between insulators was no better than predicting none.", "caveats": ["By our own rule, a cell is partly crystallised if its cations' strongest Bragg peak is over half a perfect crystal's. Glassy ones have 0.15 to 0.4 of it, and some lie between.", "The hybrid's gaps of these glasses can miss those of real films by about 2 eV either way. Silica's is 9.9 eV against a measured 8.9 (Afanas'ev and Stesmans, 2000), and MgO's barriers on GaN are 2.3 eV for holes and 0.1 for electrons, against a measured 1.2 and 2.8 (Supardan and colleagues, 2019)."], "quench_ps": 13.8, "partly_crystallised": false, "strongest_bragg_peak_of_the_cations": 0.266, "barriers_ev": {"electrons": 2.682, "holes": 1.622}, "r2scan_gap_at_one_k_point_ev": 2.422, "largest_force_left_ev_angstrom": 0.14, "structure_from_learned_potential": {"lattice_angstrom": [[9.567, 5.524, 0.0], [-9.567, 5.524, 0.0], [0.0, 0.0, 45.906]], "sites_fractional": [["Ga", 0.0068, 0.5064, 0.6126], ["Ga", 0.1684, 0.8359, 0.6088], ["Ga", 0.0047, 0.0004, 0.6115], ["Ga", 0.1645, 0.3317, 0.613], ["Ga", 0.3349, 0.6683, 0.6113], ["Ga", 0.3429, 0.1783, 0.6125], ["Ga", 0.5024, 0.5046, 0.61], ["Ga", 0.6677, 0.8362, 0.6115], ["Ga", 0.5, 0.0029, 0.6127], ["Ga", 0.6776, 0.3373, 0.6133], ["Ga", 0.8312, 0.6655, 0.6111], ["Ga", 0.8351, 0.1684, 0.6041], ["N", 0.1703, 0.6693, 0.5965], ["N", 0.3369, 0.009, 0.598], ["N", 0.1723, 0.1695, 0.5984], ["N", 0.331, 0.4978, 0.5974], ["N", 0.5012, 0.8373, 0.5975], ["N", 0.5101, 0.3387, 0.5982], ["N", 0.667, 0.6705, 0.5967], ["N", 0.8377, 0.0021, 0.597], ["N", 0.6671, 0.1673, 0.597], ["N", 0.839, 0.5024, 0.5974], ["N", 0.9992, 0.8324, 0.5968], ["N", 0.0019, 0.3369, 0.5972], ["Ga", 0.1671, 0.6665, 0.5545], ["Ga", 0.3343, 0.0019, 0.555], ["Ga", 0.1679, 0.1673, 0.5553], ["Ga", 0.3328, 0.4997, 0.555], ["Ga", 0.4999, 0.8338, 0.5551], ["Ga", 0.5016, 0.3339, 0.5551], ["Ga", 0.6668, 0.6671, 0.5545], ["Ga", 0.8337, 0.9985, 0.554], ["Ga", 0.6649, 0.1668, 0.5542], ["Ga", 0.8342, 0.5002, 0.5551], ["Ga", 0.9995, 0.8327, 0.5545], ["Ga", 0.0022, 0.3359, 0.5542], ["N", 0.0, 0.5, 0.5407], ["N", 0.1667, 0.8333, 0.5407], ["N", 0.0, 0.0, 0.5407], ["N", 0.1667, 0.3333, 0.5407], ["N", 0.3333, 0.6667, 0.5407], ["N", 0.3333, 0.1667, 0.5407], ["N", 0.5, 0.5, 0.5407], ["N", 0.6667, 0.8333, 0.5407], ["N", 0.5, 0.0, 0.5407], ["N", 0.6667, 0.3333, 0.5407], ["N", 0.8333, 0.6667, 0.5407], ["N", 0.8333, 0.1667, 0.5407], ["Ga", 0.0, 0.5, 0.498], ["Ga", 0.1667, 0.8333, 0.498], ["Ga", 0.0, 0.0, 0.498], ["Ga", 0.1667, 0.3333, 0.498], ["Ga", 0.3333, 0.6667, 0.498], ["Ga", 0.3333, 0.1667, 0.498], ["Ga", 0.5, 0.5, 0.498], ["Ga", 0.6667, 0.8333, 0.498], ["Ga", 0.5, 0.0, 0.498], ["Ga", 0.6667, 0.3333, 0.498], ["Ga", 0.8333, 0.6667, 0.498], ["Ga", 0.8333, 0.1667, 0.498], ["N", 0.1667, 0.6667, 0.4841], ["N", 0.3333, 1.0, 0.4841], ["N", 0.1667, 0.1667, 0.4841], ["N", 0.3333, 0.5, 0.4841], ["N", 0.5, 0.8333, 0.4841], ["N", 0.5, 0.3333, 0.4841], ["N", 0.6667, 0.6667, 0.4841], ["N", 0.8333, 1.0, 0.4841], ["N", 0.6667, 0.1667, 0.4841], ["N", 0.8333, 0.5, 0.4841], ["N", 0.0, 0.8333, 0.4841], ["N", 1.0, 0.3333, 0.4841], ["Ga", 0.1667, 0.6667, 0.4415], ["Ga", 0.3333, 1.0, 0.4415], ["Ga", 0.1667, 0.1667, 0.4415], ["Ga", 0.3333, 0.5, 0.4415], ["Ga", 0.5, 0.8333, 0.4415], ["Ga", 0.5, 0.3333, 0.4415], ["Ga", 0.6667, 0.6667, 0.4415], ["Ga", 0.8333, 1.0, 0.4415], ["Ga", 0.6667, 0.1667, 0.4415], ["Ga", 0.8333, 0.5, 0.4415], ["Ga", 0.0, 0.8333, 0.4415], ["Ga", 1.0, 0.3333, 0.4415], ["N", 0.0, 0.5, 0.4275], ["N", 0.1667, 0.8333, 0.4275], ["N", 0.0, 0.0, 0.4275], ["N", 0.1667, 0.3333, 0.4275], ["N", 0.3333, 0.6667, 0.4275], ["N", 0.3333, 0.1667, 0.4275], ["N", 0.5, 0.5, 0.4275], ["N", 0.6667, 0.8333, 0.4275], ["N", 0.5, 0.0, 0.4275], ["N", 0.6667, 0.3333, 0.4275], ["N", 0.8333, 0.6667, 0.4275], ["N", 0.8333, 0.1667, 0.4275], ["Ga", 0.0, 0.5, 0.3849], ["Ga", 0.1667, 0.8333, 0.3849], ["Ga", 0.0, 0.0, 0.3849], ["Ga", 0.1667, 0.3333, 0.3849], ["Ga", 0.3333, 0.6667, 0.3849], ["Ga", 0.3333, 0.1667, 0.3849], ["Ga", 0.5, 0.5, 0.3849], ["Ga", 0.6667, 0.8333, 0.3849], ["Ga", 0.5, 0.0, 0.3849], ["Ga", 0.6667, 0.3333, 0.3849], ["Ga", 0.8333, 0.6667, 0.3849], ["Ga", 0.8333, 0.1667, 0.3849], ["N", 0.1667, 0.6667, 0.3709], ["N", 0.3333, 1.0, 0.3709], ["N", 0.1667, 0.1667, 0.3709], ["N", 0.3333, 0.5, 0.3709], ["N", 0.5, 0.8333, 0.3709], ["N", 0.5, 0.3333, 0.3709], ["N", 0.6667, 0.6667, 0.3709], ["N", 0.8333, 1.0, 0.3709], ["N", 0.6667, 0.1667, 0.3709], ["N", 0.8333, 0.5, 0.3709], ["N", 0.0, 0.8333, 0.3709], ["N", 1.0, 0.3333, 0.3709], ["H", 0.3333, 1.0, 0.3487], ["H", 0.1667, 0.1667, 0.3487], ["H", 0.3333, 0.5, 0.3487], ["H", 0.5, 0.8333, 0.3487], ["H", 0.6667, 0.6667, 0.3487], ["H", 0.6667, 0.1667, 0.3487], ["H", 0.8333, 0.5, 0.3487], ["H", 0.0, 0.8333, 0.3487], ["H", 1.0, 0.3333, 0.3487], ["Ga", 0.9962, 0.4949, 0.005], ["Ga", 0.1622, 0.8245, 0.9982], ["Ga", 0.0, 0.9989, 0.9993], ["Ga", 0.1683, 0.3304, 0.0002], ["Ga", 0.3311, 0.6617, 0.9999], ["Ga", 0.3319, 0.1635, 0.001], ["Ga", 0.498, 0.4963, 0.0011], ["Ga", 0.6708, 0.8333, 0.9988], ["Ga", 0.4977, 0.9991, 0.997], ["Ga", 0.6669, 0.3286, 0.0015], ["Ga", 0.8308, 0.6616, 0.0012], ["Ga", 0.8271, 0.1589, 0.9991], ["N", 0.1655, 0.6633, 0.0145], ["N", 0.3274, 0.9942, 0.0128], ["N", 0.1665, 0.1645, 0.0144], ["N", 0.3325, 0.4968, 0.0147], ["N", 0.5001, 0.8321, 0.0122], ["N", 0.5002, 0.3296, 0.0137], ["N", 0.6643, 0.6625, 0.0136], ["N", 0.8345, 0.9972, 0.0143], ["N", 0.6636, 0.1629, 0.0143], ["N", 0.8291, 0.4956, 0.0162], ["N", 0.9978, 0.8293, 0.0131], ["N", 0.9991, 0.3266, 0.0132], ["Ga", 0.1677, 0.6677, 0.0569], ["Ga", 0.3329, 0.9989, 0.0558], ["Ga", 0.1663, 0.1661, 0.0567], ["Ga", 0.333, 0.4998, 0.0568], ["Ga", 0.5007, 0.834, 0.0554], ["Ga", 0.5002, 0.3328, 0.0567], ["Ga", 0.6664, 0.6668, 0.0564], ["Ga", 0.8336, 0.9995, 0.0563], ["Ga", 0.6661, 0.1655, 0.0564], ["Ga", 0.8321, 0.4995, 0.0579], ["Ga", 0.0004, 0.8334, 0.056], ["Ga", 0.9997, 0.3309, 0.0565], ["N", 0.0, 0.5, 0.0705], ["N", 0.1667, 0.8333, 0.0705], ["N", 0.0, 0.0, 0.0705], ["N", 0.1667, 0.3333, 0.0705], ["N", 0.3333, 0.6667, 0.0705], ["N", 0.3333, 0.1667, 0.0705], ["N", 0.5, 0.5, 0.0705], ["N", 0.6667, 0.8333, 0.0705], ["N", 0.5, 0.0, 0.0705], ["N", 0.6667, 0.3333, 0.0705], ["N", 0.8333, 0.6667, 0.0705], ["N", 0.8333, 0.1667, 0.0705], ["Ga", 0.0, 0.5, 0.1132], ["Ga", 0.1667, 0.8333, 0.1132], ["Ga", 0.0, 0.0, 0.1132], ["Ga", 0.1667, 0.3333, 0.1132], ["Ga", 0.3333, 0.6667, 0.1132], ["Ga", 0.3333, 0.1667, 0.1132], ["Ga", 0.5, 0.5, 0.1132], ["Ga", 0.6667, 0.8333, 0.1132], ["Ga", 0.5, 0.0, 0.1132], ["Ga", 0.6667, 0.3333, 0.1132], ["Ga", 0.8333, 0.6667, 0.1132], ["Ga", 0.8333, 0.1667, 0.1132], ["N", 0.1667, 0.6667, 0.1271], ["N", 0.3333, 1.0, 0.1271], ["N", 0.1667, 0.1667, 0.1271], ["N", 0.3333, 0.5, 0.1271], ["N", 0.5, 0.8333, 0.1271], ["N", 0.5, 0.3333, 0.1271], ["N", 0.6667, 0.6667, 0.1271], ["N", 0.8333, 1.0, 0.1271], ["N", 0.6667, 0.1667, 0.1271], ["N", 0.8333, 0.5, 0.1271], ["N", 0.0, 0.8333, 0.1271], ["N", 1.0, 0.3333, 0.1271], ["Ga", 0.1667, 0.6667, 0.1697], ["Ga", 0.3333, 1.0, 0.1697], ["Ga", 0.1667, 0.1667, 0.1697], ["Ga", 0.3333, 0.5, 0.1697], ["Ga", 0.5, 0.8333, 0.1697], ["Ga", 0.5, 0.3333, 0.1697], ["Ga", 0.6667, 0.6667, 0.1697], ["Ga", 0.8333, 1.0, 0.1697], ["Ga", 0.6667, 0.1667, 0.1697], ["Ga", 0.8333, 0.5, 0.1697], ["Ga", 0.0, 0.8333, 0.1697], ["Ga", 1.0, 0.3333, 0.1697], ["N", 0.0, 0.5, 0.1837], ["N", 0.1667, 0.8333, 0.1837], ["N", 0.0, 0.0, 0.1837], ["N", 0.1667, 0.3333, 0.1837], ["N", 0.3333, 0.6667, 0.1837], ["N", 0.3333, 0.1667, 0.1837], ["N", 0.5, 0.5, 0.1837], ["N", 0.6667, 0.8333, 0.1837], ["N", 0.5, 0.0, 0.1837], ["N", 0.6667, 0.3333, 0.1837], ["N", 0.8333, 0.6667, 0.1837], ["N", 0.8333, 0.1667, 0.1837], ["Ga", 0.0, 0.5, 0.2263], ["Ga", 0.1667, 0.8333, 0.2263], ["Ga", 0.0, 0.0, 0.2263], ["Ga", 0.1667, 0.3333, 0.2263], ["Ga", 0.3333, 0.6667, 0.2263], ["Ga", 0.3333, 0.1667, 0.2263], ["Ga", 0.5, 0.5, 0.2263], ["Ga", 0.6667, 0.8333, 0.2263], ["Ga", 0.5, 0.0, 0.2263], ["Ga", 0.6667, 0.3333, 0.2263], ["Ga", 0.8333, 0.6667, 0.2263], ["Ga", 0.8333, 0.1667, 0.2263], ["N", 0.1667, 0.6667, 0.2402], ["N", 0.3333, 1.0, 0.2402], ["N", 0.1667, 0.1667, 0.2402], ["N", 0.3333, 0.5, 0.2402], ["N", 0.5, 0.8333, 0.2402], ["N", 0.5, 0.3333, 0.2402], ["N", 0.6667, 0.6667, 0.2402], ["N", 0.8333, 1.0, 0.2402], ["N", 0.6667, 0.1667, 0.2402], ["N", 0.8333, 0.5, 0.2402], ["N", 0.0, 0.8333, 0.2402], ["N", 1.0, 0.3333, 0.2402], ["H", 0.3333, 1.0, 0.2625], ["H", 0.1667, 0.1667, 0.2625], ["H", 0.3333, 0.5, 0.2625], ["H", 0.5, 0.8333, 0.2625], ["H", 0.6667, 0.6667, 0.2625], ["H", 0.6667, 0.1667, 0.2625], ["H", 0.8333, 0.5, 0.2625], ["H", 0.0, 0.8333, 0.2625], ["H", 1.0, 0.3333, 0.2625], ["O", 0.5663, 0.4048, 0.6916], ["O", 0.34, 0.7752, 0.9122], ["O", 0.3491, 0.3367, 0.915], ["O", 0.1949, 0.5296, 0.783], ["O", 0.9427, 0.4865, 0.7582], ["O", 0.8714, 0.3234, 0.8608], ["O", 0.6103, 0.6992, 0.8263], ["O", 0.0172, 0.0115, 0.9595], ["O", 0.7993, 0.8713, 0.8689], ["Y", 0.4766, 0.1134, 0.8587], ["P", 0.6234, 0.4082, 0.8217], ["O", 0.3263, 0.3745, 0.6921], ["O", 0.265, 0.0796, 0.7801], ["O", 0.6339, 0.9406, 0.9096], ["O", 0.7695, 0.6459, 0.8929], ["P", 0.8706, 0.7928, 0.8813], ["O", 0.5864, 0.0093, 0.7823], ["Y", 0.8288, 0.8189, 0.8156], ["Y", 0.1942, 0.4997, 0.6786], ["O", 0.2696, 0.8194, 0.6986], ["O", 0.0157, 0.7516, 0.6879], ["O", 0.993, 0.3205, 0.8101], ["P", 0.2855, 0.8344, 0.8886], ["Y", 0.7778, 0.0113, 0.7353], ["P", 0.9, 0.7495, 0.7562], ["O", 0.6905, 0.8239, 0.9594], ["O", 0.2032, 0.1464, 0.7343], ["O", 0.0851, 0.5662, 0.8263], ["O", 0.6437, 0.7676, 0.7098], ["Y", 0.141, 0.6112, 0.9325], ["O", 0.2923, 0.1064, 0.8347], ["P", 0.9611, 0.3024, 0.8843], ["O", 0.5706, 0.2623, 0.8931], ["O", 0.902, 0.6901, 0.7871], ["Y", 0.0633, 0.175, 0.8281], ["O", 0.379, 0.2365, 0.6554], ["O", 0.5191, 0.5802, 0.7496], ["O", 0.2353, 0.4377, 0.8285], ["Y", 0.2931, 0.9912, 0.7345], ["O", 0.509, 0.641, 0.8918], ["O", 0.2128, 0.8698, 0.8099], ["O", 0.805, 0.6374, 0.7341], ["Y", 0.5879, 0.1802, 0.6872], ["O", 0.132, 0.3107, 0.6524], ["O", 0.4692, 0.4637, 0.9603], ["Y", 0.8329, 0.8266, 0.6772], ["O", 0.0356, 0.2279, 0.8724], ["O", 0.2036, 0.3324, 0.9593], ["O", 0.1269, 0.21, 0.7814], ["Y", 0.8437, 0.0056, 0.9313], ["O", 0.4886, 0.0272, 0.9588], ["P", 0.2392, 0.2034, 0.765], ["O", 0.3273, 0.1935, 0.9592], ["O", 0.7955, 0.1297, 0.9606], ["Y", 0.8635, 0.52, 0.6772], ["O", 0.147, 0.8025, 0.9578], ["Y", 0.4438, 0.5423, 0.8013], ["Y", 0.1091, 0.68, 0.7807], ["P", 0.5179, 0.6896, 0.7302], ["O", 0.0046, 0.9876, 0.6508], ["O", 0.3115, 0.9815, 0.8972], ["O", 0.5504, 0.8171, 0.7522], ["O", 0.0162, 0.4181, 0.7115], ["Y", 0.5043, 0.8432, 0.6766], ["O", 0.6233, 0.0451, 0.8492], ["Y", 0.6416, 0.1451, 0.9273], ["O", 0.2107, 0.9986, 0.6898], ["O", 0.9679, 0.8892, 0.9059], ["O", 0.0659, 0.4541, 0.8945], ["O", 0.7717, 0.3652, 0.7177], ["P", 0.902, 0.3747, 0.7351], ["O", 0.8206, 0.6149, 0.9612], ["P", 0.1272, 0.4639, 0.8122], ["O", 0.028, 0.5169, 0.6524], ["Y", 0.1612, 0.973, 0.9339], ["O", 0.8475, 0.8539, 0.7624], ["O", 0.6233, 0.4675, 0.7915], ["O", 0.8476, 0.0314, 0.8168], ["O", 0.3414, 0.6643, 0.6509], ["O", 0.9479, 0.772, 0.8555], ["P", 0.1693, 0.8476, 0.6801], ["O", 0.4903, 0.5012, 0.6505], ["P", 0.4415, 0.3813, 0.6723], ["O", 0.3108, 0.6356, 0.9605], ["P", 0.3356, 0.3337, 0.9477], ["O", 0.3791, 0.3356, 0.7683], ["O", 0.4349, 0.757, 0.8014], ["Y", 0.5902, 0.4068, 0.7421], ["O", 0.8061, 0.6465, 0.6504], ["Y", 0.5497, 0.4658, 0.8869], ["O", 0.1972, 0.8421, 0.648], ["O", 0.0586, 0.8178, 0.7479], ["P", 0.4718, 0.86, 0.777], ["P", 0.8352, 0.4928, 0.9497], ["O", 0.3864, 0.6504, 0.7131], ["O", 0.6047, 0.2602, 0.8195], ["Y", 0.9409, 0.5551, 0.8664], ["Y", 0.578, 0.8318, 0.8616], ["O", 0.6318, 0.0249, 0.7058], ["O", 0.9237, 0.0206, 0.7047], ["O", 0.7036, 0.3525, 0.9589], ["O", 0.6764, 0.8473, 0.6511], ["O", 0.3628, 0.8505, 0.8604], ["O", 0.4831, 0.1832, 0.7292], ["O", 0.9644, 0.4917, 0.9646], ["O", 0.3408, 0.8451, 0.7619], ["O", 0.4973, 0.4024, 0.8387], ["O", 0.8723, 0.5034, 0.918], ["Y", 0.5046, 0.738, 0.9321], ["Y", 0.1253, 0.1461, 0.6841], ["O", 0.8683, 0.2133, 0.9094], ["O", 0.0597, 0.9786, 0.8137], ["O", 0.5075, 0.0161, 0.6523], ["O", 0.8574, 0.2319, 0.7488], ["Y", 0.7553, 0.1637, 0.815], ["P", 0.2064, 0.001, 0.8114], ["O", 0.7546, 0.5009, 0.8394], ["O", 0.7144, 0.3312, 0.6521], ["O", 0.1262, 0.7313, 0.8905]]}, "structure_after_r2scan": {"lattice_angstrom": [[9.567, 5.524, 0.0], [-9.567, 5.524, 0.0], [0.0, 0.0, 45.906]], "sites_fractional": [["Ga", 0.0068, 0.5072, 0.612], ["Ga", 0.1687, 0.8369, 0.6089], ["Ga", 0.0042, 0.0006, 0.6116], ["Ga", 0.1637, 0.3325, 0.613], ["Ga", 0.335, 0.6692, 0.6115], ["Ga", 0.3425, 0.179, 0.6126], ["Ga", 0.502, 0.5051, 0.61], ["Ga", 0.6676, 0.8368, 0.6117], ["Ga", 0.5, 0.0043, 0.6126], ["Ga", 0.6777, 0.3381, 0.6133], ["Ga", 0.8312, 0.6662, 0.6113], ["Ga", 0.8351, 0.1692, 0.6045], ["N", 0.1711, 0.6712, 0.5964], ["N", 0.3367, 0.0099, 0.5978], ["N", 0.172, 0.1703, 0.5984], ["N", 0.3309, 0.4988, 0.5975], ["N", 0.5015, 0.8382, 0.5976], ["N", 0.5098, 0.3396, 0.5982], ["N", 0.6669, 0.6708, 0.5968], ["N", 0.8375, 0.0028, 0.5971], ["N", 0.6676, 0.1685, 0.597], ["N", 0.8387, 0.5032, 0.5973], ["N", 0.9995, 0.8331, 0.5969], ["N", 0.0017, 0.3374, 0.597], ["Ga", 0.1674, 0.6669, 0.5545], ["Ga", 0.3343, 0.0021, 0.5551], ["Ga", 0.1679, 0.1674, 0.5554], ["Ga", 0.3326, 0.4999, 0.5551], ["Ga", 0.4999, 0.8339, 0.5552], ["Ga", 0.5016, 0.334, 0.5553], ["Ga", 0.6669, 0.6672, 0.5547], ["Ga", 0.8337, 0.9987, 0.5542], ["Ga", 0.665, 0.1669, 0.5543], ["Ga", 0.8341, 0.5004, 0.5552], ["Ga", 0.9994, 0.8327, 0.5547], ["Ga", 0.002, 0.3358, 0.5542], ["N", 0.0, 0.5, 0.5407], ["N", 0.1667, 0.8333, 0.5407], ["N", 0.0, 0.0, 0.5407], ["N", 0.1667, 0.3333, 0.5407], ["N", 0.3333, 0.6667, 0.5407], ["N", 0.3333, 0.1667, 0.5407], ["N", 0.5, 0.5, 0.5407], ["N", 0.6667, 0.8333, 0.5407], ["N", 0.5, 0.0, 0.5407], ["N", 0.6667, 0.3333, 0.5407], ["N", 0.8333, 0.6667, 0.5407], ["N", 0.8333, 0.1667, 0.5407], ["Ga", 0.0, 0.5, 0.498], ["Ga", 0.1667, 0.8333, 0.498], ["Ga", 0.0, 0.0, 0.498], ["Ga", 0.1667, 0.3333, 0.498], ["Ga", 0.3333, 0.6667, 0.498], ["Ga", 0.3333, 0.1667, 0.498], ["Ga", 0.5, 0.5, 0.498], ["Ga", 0.6667, 0.8333, 0.498], ["Ga", 0.5, 0.0, 0.498], ["Ga", 0.6667, 0.3333, 0.498], ["Ga", 0.8333, 0.6667, 0.498], ["Ga", 0.8333, 0.1667, 0.498], ["N", 0.1667, 0.6667, 0.4841], ["N", 0.3333, 1.0, 0.4841], ["N", 0.1667, 0.1667, 0.4841], ["N", 0.3333, 0.5, 0.4841], ["N", 0.5, 0.8333, 0.4841], ["N", 0.5, 0.3333, 0.4841], ["N", 0.6667, 0.6667, 0.4841], ["N", 0.8333, 1.0, 0.4841], ["N", 0.6667, 0.1667, 0.4841], ["N", 0.8333, 0.5, 0.4841], ["N", 0.0, 0.8333, 0.4841], ["N", 1.0, 0.3333, 0.4841], ["Ga", 0.1667, 0.6667, 0.4415], ["Ga", 0.3333, 1.0, 0.4415], ["Ga", 0.1667, 0.1667, 0.4415], ["Ga", 0.3333, 0.5, 0.4415], ["Ga", 0.5, 0.8333, 0.4415], ["Ga", 0.5, 0.3333, 0.4415], ["Ga", 0.6667, 0.6667, 0.4415], ["Ga", 0.8333, 1.0, 0.4415], ["Ga", 0.6667, 0.1667, 0.4415], ["Ga", 0.8333, 0.5, 0.4415], ["Ga", 0.0, 0.8333, 0.4415], ["Ga", 1.0, 0.3333, 0.4415], ["N", 0.0, 0.5, 0.4275], ["N", 0.1667, 0.8333, 0.4275], ["N", 0.0, 0.0, 0.4275], ["N", 0.1667, 0.3333, 0.4275], ["N", 0.3333, 0.6667, 0.4275], ["N", 0.3333, 0.1667, 0.4275], ["N", 0.5, 0.5, 0.4275], ["N", 0.6667, 0.8333, 0.4275], ["N", 0.5, 0.0, 0.4275], ["N", 0.6667, 0.3333, 0.4275], ["N", 0.8333, 0.6667, 0.4275], ["N", 0.8333, 0.1667, 0.4275], ["Ga", 0.0, 0.5, 0.3849], ["Ga", 0.1667, 0.8333, 0.3849], ["Ga", 0.0, 0.0, 0.3849], ["Ga", 0.1667, 0.3333, 0.3849], ["Ga", 0.3333, 0.6667, 0.3849], ["Ga", 0.3333, 0.1667, 0.3849], ["Ga", 0.5, 0.5, 0.3849], ["Ga", 0.6667, 0.8333, 0.3849], ["Ga", 0.5, 0.0, 0.3849], ["Ga", 0.6667, 0.3333, 0.3849], ["Ga", 0.8333, 0.6667, 0.3849], ["Ga", 0.8333, 0.1667, 0.3849], ["N", 0.1667, 0.6667, 0.3709], ["N", 0.3333, 1.0, 0.3709], ["N", 0.1667, 0.1667, 0.3709], ["N", 0.3333, 0.5, 0.3709], ["N", 0.5, 0.8333, 0.3709], ["N", 0.5, 0.3333, 0.3709], ["N", 0.6667, 0.6667, 0.3709], ["N", 0.8333, 1.0, 0.3709], ["N", 0.6667, 0.1667, 0.3709], ["N", 0.8333, 0.5, 0.3709], ["N", 0.0, 0.8333, 0.3709], ["N", 1.0, 0.3333, 0.3709], ["H", 0.3333, 1.0, 0.3487], ["H", 0.1667, 0.1667, 0.3487], ["H", 0.3333, 0.5, 0.3487], ["H", 0.5, 0.8333, 0.3487], ["H", 0.6667, 0.6667, 0.3487], ["H", 0.6667, 0.1667, 0.3487], ["H", 0.8333, 0.5, 0.3487], ["H", 0.0, 0.8333, 0.3487], ["H", 1.0, 0.3333, 0.3487], ["Ga", 0.9955, 0.495, 0.0047], ["Ga", 0.1618, 0.8251, 0.9981], ["Ga", 0.9991, 0.9987, 0.9991], ["Ga", 0.1681, 0.3307, 0.0], ["Ga", 0.3302, 0.6617, 0.9998], ["Ga", 0.3315, 0.164, 0.0008], ["Ga", 0.4974, 0.4964, 0.0011], ["Ga", 0.67, 0.8332, 0.9988], ["Ga", 0.4971, 0.9993, 0.9969], ["Ga", 0.6661, 0.3285, 0.0016], ["Ga", 0.8302, 0.6616, 0.0011], ["Ga", 0.826, 0.1585, 0.9989], ["N", 0.1645, 0.6633, 0.0144], ["N", 0.327, 0.995, 0.0128], ["N", 0.1661, 0.1647, 0.0143], ["N", 0.3322, 0.4969, 0.0147], ["N", 0.4994, 0.8321, 0.0123], ["N", 0.4997, 0.3298, 0.0137], ["N", 0.664, 0.6623, 0.0136], ["N", 0.8339, 0.9972, 0.0143], ["N", 0.6631, 0.1631, 0.0143], ["N", 0.8287, 0.4956, 0.0161], ["N", 0.9972, 0.8292, 0.0131], ["N", 0.9988, 0.3271, 0.013], ["Ga", 0.1675, 0.6677, 0.0568], ["Ga", 0.3328, 0.999, 0.0557], ["Ga", 0.1662, 0.1661, 0.0565], ["Ga", 0.3329, 0.4999, 0.0568], ["Ga", 0.5005, 0.834, 0.0553], ["Ga", 0.5, 0.3327, 0.0567], ["Ga", 0.6664, 0.6668, 0.0564], ["Ga", 0.8335, 0.9996, 0.0562], ["Ga", 0.6659, 0.1655, 0.0564], ["Ga", 0.832, 0.4996, 0.0578], ["Ga", 0.0003, 0.8334, 0.0559], ["Ga", 0.9997, 0.3309, 0.0563], ["N", 0.0, 0.5, 0.0705], ["N", 0.1667, 0.8333, 0.0705], ["N", 0.0, 0.0, 0.0705], ["N", 0.1667, 0.3333, 0.0705], ["N", 0.3333, 0.6667, 0.0705], ["N", 0.3333, 0.1667, 0.0705], ["N", 0.5, 0.5, 0.0705], ["N", 0.6667, 0.8333, 0.0705], ["N", 0.5, 0.0, 0.0705], ["N", 0.6667, 0.3333, 0.0705], ["N", 0.8333, 0.6667, 0.0705], ["N", 0.8333, 0.1667, 0.0705], ["Ga", 0.0, 0.5, 0.1132], ["Ga", 0.1667, 0.8333, 0.1132], ["Ga", 0.0, 0.0, 0.1132], ["Ga", 0.1667, 0.3333, 0.1132], ["Ga", 0.3333, 0.6667, 0.1132], ["Ga", 0.3333, 0.1667, 0.1132], ["Ga", 0.5, 0.5, 0.1132], ["Ga", 0.6667, 0.8333, 0.1132], ["Ga", 0.5, 0.0, 0.1132], ["Ga", 0.6667, 0.3333, 0.1132], ["Ga", 0.8333, 0.6667, 0.1132], ["Ga", 0.8333, 0.1667, 0.1132], ["N", 0.1667, 0.6667, 0.1271], ["N", 0.3333, 1.0, 0.1271], ["N", 0.1667, 0.1667, 0.1271], ["N", 0.3333, 0.5, 0.1271], ["N", 0.5, 0.8333, 0.1271], ["N", 0.5, 0.3333, 0.1271], ["N", 0.6667, 0.6667, 0.1271], ["N", 0.8333, 1.0, 0.1271], ["N", 0.6667, 0.1667, 0.1271], ["N", 0.8333, 0.5, 0.1271], ["N", 0.0, 0.8333, 0.1271], ["N", 1.0, 0.3333, 0.1271], ["Ga", 0.1667, 0.6667, 0.1697], ["Ga", 0.3333, 1.0, 0.1697], ["Ga", 0.1667, 0.1667, 0.1697], ["Ga", 0.3333, 0.5, 0.1697], ["Ga", 0.5, 0.8333, 0.1697], ["Ga", 0.5, 0.3333, 0.1697], ["Ga", 0.6667, 0.6667, 0.1697], ["Ga", 0.8333, 1.0, 0.1697], ["Ga", 0.6667, 0.1667, 0.1697], ["Ga", 0.8333, 0.5, 0.1697], ["Ga", 0.0, 0.8333, 0.1697], ["Ga", 1.0, 0.3333, 0.1697], ["N", 0.0, 0.5, 0.1837], ["N", 0.1667, 0.8333, 0.1837], ["N", 0.0, 0.0, 0.1837], ["N", 0.1667, 0.3333, 0.1837], ["N", 0.3333, 0.6667, 0.1837], ["N", 0.3333, 0.1667, 0.1837], ["N", 0.5, 0.5, 0.1837], ["N", 0.6667, 0.8333, 0.1837], ["N", 0.5, 0.0, 0.1837], ["N", 0.6667, 0.3333, 0.1837], ["N", 0.8333, 0.6667, 0.1837], ["N", 0.8333, 0.1667, 0.1837], ["Ga", 0.0, 0.5, 0.2263], ["Ga", 0.1667, 0.8333, 0.2263], ["Ga", 0.0, 0.0, 0.2263], ["Ga", 0.1667, 0.3333, 0.2263], ["Ga", 0.3333, 0.6667, 0.2263], ["Ga", 0.3333, 0.1667, 0.2263], ["Ga", 0.5, 0.5, 0.2263], ["Ga", 0.6667, 0.8333, 0.2263], ["Ga", 0.5, 0.0, 0.2263], ["Ga", 0.6667, 0.3333, 0.2263], ["Ga", 0.8333, 0.6667, 0.2263], ["Ga", 0.8333, 0.1667, 0.2263], ["N", 0.1667, 0.6667, 0.2402], ["N", 0.3333, 1.0, 0.2402], ["N", 0.1667, 0.1667, 0.2402], ["N", 0.3333, 0.5, 0.2402], ["N", 0.5, 0.8333, 0.2402], ["N", 0.5, 0.3333, 0.2402], ["N", 0.6667, 0.6667, 0.2402], ["N", 0.8333, 1.0, 0.2402], ["N", 0.6667, 0.1667, 0.2402], ["N", 0.8333, 0.5, 0.2402], ["N", 0.0, 0.8333, 0.2402], ["N", 1.0, 0.3333, 0.2402], ["H", 0.3333, 1.0, 0.2625], ["H", 0.1667, 0.1667, 0.2625], ["H", 0.3333, 0.5, 0.2625], ["H", 0.5, 0.8333, 0.2625], ["H", 0.6667, 0.6667, 0.2625], ["H", 0.6667, 0.1667, 0.2625], ["H", 0.8333, 0.5, 0.2625], ["H", 0.0, 0.8333, 0.2625], ["H", 1.0, 0.3333, 0.2625], ["O", 0.561, 0.4065, 0.6916], ["O", 0.3371, 0.7709, 0.9111], ["O", 0.3482, 0.339, 0.9149], ["O", 0.1822, 0.5317, 0.7825], ["O", 0.9294, 0.4882, 0.7591], ["O", 0.8661, 0.3226, 0.8611], ["O", 0.6028, 0.6984, 0.8271], ["O", 0.0141, 0.0098, 0.9594], ["O", 0.7959, 0.8719, 0.8687], ["Y", 0.467, 0.1123, 0.8591], ["P", 0.6127, 0.4064, 0.8222], ["O", 0.3214, 0.3761, 0.6918], ["O", 0.2629, 0.0868, 0.7806], ["O", 0.6306, 0.9395, 0.9099], ["O", 0.7707, 0.6511, 0.8937], ["P", 0.8697, 0.796, 0.8811], ["O", 0.5814, 0.0119, 0.7829], ["Y", 0.8213, 0.8215, 0.8158], ["Y", 0.1938, 0.5035, 0.6787], ["O", 0.2742, 0.8276, 0.6984], ["O", 0.0178, 0.7521, 0.688], ["O", 0.9825, 0.321, 0.8096], ["P", 0.2802, 0.8314, 0.8883], ["Y", 0.7771, 0.018, 0.7349], ["P", 0.8938, 0.7554, 0.7561], ["O", 0.688, 0.8245, 0.9595], ["O", 0.1992, 0.1504, 0.7345], ["O", 0.0732, 0.5665, 0.8262], ["O", 0.6403, 0.7712, 0.7096], ["Y", 0.1389, 0.6114, 0.9324], ["O", 0.2818, 0.1061, 0.8356], ["P", 0.9565, 0.3022, 0.8845], ["O", 0.5646, 0.2617, 0.8931], ["O", 0.8941, 0.6946, 0.7869], ["Y", 0.0575, 0.1787, 0.8278], ["O", 0.376, 0.2387, 0.6553], ["O", 0.5179, 0.5884, 0.7504], ["O", 0.2253, 0.4402, 0.8278], ["Y", 0.2889, 0.9951, 0.735], ["O", 0.5083, 0.6413, 0.892], ["O", 0.206, 0.8735, 0.8097], ["O", 0.8002, 0.6447, 0.7336], ["Y", 0.5842, 0.1838, 0.6872], ["O", 0.1288, 0.3123, 0.6523], ["O", 0.4682, 0.4643, 0.9603], ["Y", 0.8303, 0.8262, 0.6777], ["O", 0.0313, 0.2285, 0.8725], ["O", 0.2029, 0.333, 0.9592], ["O", 0.1256, 0.2182, 0.7814], ["Y", 0.8404, 0.0057, 0.9312], ["O", 0.4872, 0.025, 0.9587], ["P", 0.2366, 0.2087, 0.7651], ["O", 0.3263, 0.194, 0.9589], ["O", 0.7931, 0.1292, 0.9606], ["Y", 0.8683, 0.5215, 0.6772], ["O", 0.1461, 0.8038, 0.9578], ["Y", 0.437, 0.544, 0.8017], ["Y", 0.1009, 0.684, 0.7807], ["P", 0.5155, 0.6948, 0.7303], ["O", 0.0016, 0.9875, 0.6508], ["O", 0.3096, 0.979, 0.8976], ["O", 0.5467, 0.8254, 0.751], ["O", 0.0119, 0.4462, 0.7104], ["Y", 0.504, 0.8477, 0.6767], ["O", 0.6143, 0.0445, 0.8505], ["Y", 0.6376, 0.1448, 0.9267], ["O", 0.2074, 0.0012, 0.6901], ["O", 0.9699, 0.8958, 0.9048], ["O", 0.0604, 0.454, 0.8946], ["O", 0.7643, 0.37, 0.7177], ["P", 0.8979, 0.3856, 0.7344], ["O", 0.8185, 0.614, 0.9612], ["P", 0.1161, 0.465, 0.8117], ["O", 0.0294, 0.5187, 0.6515], ["Y", 0.159, 0.9735, 0.9337], ["O", 0.8416, 0.8599, 0.7621], ["O", 0.6213, 0.469, 0.792], ["O", 0.8406, 0.033, 0.8173], ["O", 0.3401, 0.6675, 0.651], ["O", 0.9428, 0.7714, 0.855], ["P", 0.1703, 0.8519, 0.6802], ["O", 0.4868, 0.5027, 0.6504], ["P", 0.4374, 0.3831, 0.6723], ["O", 0.3084, 0.6369, 0.9605], ["P", 0.3353, 0.3348, 0.9475], ["O", 0.3767, 0.3411, 0.7678], ["O", 0.4313, 0.7562, 0.8002], ["Y", 0.5867, 0.4108, 0.7422], ["O", 0.8081, 0.6485, 0.6505], ["Y", 0.5503, 0.4687, 0.8859], ["O", 0.198, 0.8491, 0.648], ["O", 0.0527, 0.8234, 0.7479], ["P", 0.4675, 0.8633, 0.7767], ["P", 0.8312, 0.4908, 0.9497], ["O", 0.3833, 0.6516, 0.7131], ["O", 0.5954, 0.2592, 0.8199], ["Y", 0.933, 0.5537, 0.8668], ["Y", 0.5733, 0.8324, 0.8624], ["O", 0.632, 0.0315, 0.7052], ["O", 0.9202, 0.0225, 0.7042], ["O", 0.7006, 0.3509, 0.9594], ["O", 0.6755, 0.848, 0.6512], ["O", 0.3525, 0.8463, 0.8597], ["O", 0.4786, 0.187, 0.7292], ["O", 0.9623, 0.4919, 0.9642], ["O", 0.336, 0.8491, 0.762], ["O", 0.4833, 0.3994, 0.838], ["O", 0.8628, 0.4979, 0.9178], ["Y", 0.5021, 0.7371, 0.9321], ["Y", 0.1214, 0.1469, 0.684], ["O", 0.8637, 0.2128, 0.9095], ["O", 0.0523, 0.9822, 0.8128], ["O", 0.5075, 0.0196, 0.652], ["O", 0.8668, 0.2425, 0.7452], ["Y", 0.7472, 0.1636, 0.8167], ["P", 0.199, 0.0043, 0.8116], ["O", 0.7371, 0.4966, 0.8422], ["O", 0.7141, 0.3336, 0.6521], ["O", 0.1206, 0.7308, 0.8911]]}, "definitions": "The barrier for holes is the channel's valence edge less the insulator's, and that for electrons is the insulator's conduction edge less the channel's. By our own rule, the glass's valence edge passes over one filled level for every 20 anions, which in oxides usually puts it 0.2 to 0.7 eV under the highest, and with nitrogen can put it further. Its conduction edge passes over up to as many empty levels that are spread over fewer than ten atoms.", "run_times": ["r²SCAN and HSE06 on the channel's crystal (4 atoms): 11 s on 16 vCPUs (Intel Xeon).", "melt, quench and vibrations of the glass with PET-MAD, 6 runs (104 atoms): 1,890 to 2,633 s each on 4 vCPUs (AMD EPYC).", "r²SCAN relaxation of the glass in the DFT code, 6 runs (104 atoms): 141 to 347 s each on 16 vCPUs (AMD EPYC, Intel Xeon).", "levels of the glass in the DFT code, once with HSE06 and twice with dielectric-dependent PBE0, 6 runs (104 atoms): 183 to 404 s each on 16 vCPUs (AMD EPYC, Intel Xeon).", "melt and quench of the insulator on the channel with PET-MAD, 10 runs (287 atoms): 1,027 to 2,068 s each on 16 vCPUs (AMD EPYC).", "r²SCAN relaxation of the stack in the DFT code, 10 runs (377 atoms): 398 to 692 s each on 16 vCPUs (AMD EPYC, Intel Xeon)."]}